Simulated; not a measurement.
{"title": "Co-reactant's ligand exchange, on α-cristobalite SiO₂(101) with 4.9 single silanols per nm²: first Cu(dmap)₂ binds at O–H and loses dmap as Hdmap; and in this step H₂ replaces the grafted group's dmap with H, releasing Hdmap", "sort": "co-reactant's ligand exchange", "process": "Steps of this sort occur in a co-reactant's half-cycle of atomic layer deposition. These molecules and this surface are one of many combinations that were calculated for comparison, and need not be a working process.", "equation": "O–Cu(dmap)* + H₂ → O–CuH* + Hdmap", "notation": "A star marks what is bound to the surface. The atoms before a grafted atom count the surface's hydrogens that its ligands have taken, and it may be bonded to more. dmap is 1-dimethylamino-2-propoxo.", "surface": "α-cristobalite SiO₂(101) with 4.9 single silanols per nm², carrying the product of O–H* + Cu(dmap)₂ → O–Cu(dmap)* + Hdmap. Its Cu atom is bonded to one O and one OH of the face's own", "molecules": ["Cu(dmap)₂, bis(1-dimethylamino-2-propoxo)copper", "H₂, hydrogen", "Hdmap, 1-dimethylamino-2-propanol"], "series": [{"series": "on α-cristobalite SiO₂(101) with 4.9 single silanols per nm²: first CuL₂ binds at O–H and loses L as HL; and in this step H₂ replaces the grafted group's L with H, releasing HL", "what_changes": "the ligand L", "here": "dmap"}, {"series": "on α-cristobalite SiO₂(101) with 4.9 single silanols per nm²: first Cu(dmap)₂ binds at O–H and loses dmap as Hdmap; and in this step HY replaces the grafted group's dmap with Y, releasing Hdmap", "what_changes": "the molecule HY", "here": "H₂"}], "method": {"slab": "The slab was cut from the bulk crystal, with two sheets of tetrahedra. Its lowest layers are held at the bulk's places, and their cut bonds are capped with H. Its top was annealed with the learned potential PET-MAD-S 1.6, and r²SCAN+rVV10 then chose among several forms. The cell has r²SCAN+rVV10's own lattice constants. For this record DFT relaxed all but the 40 held atoms of the slab's 131 (CuSi₃₂C₅H₂₇NO₆₅), in a periodic cell of 12.86 by 12.86 Å at 99° (1.63 nm²) that is 25 Å high.", "dft": "Plane-wave PAW DFT in our DFT code, with a cutoff of 540 eV (around which the plane waves fade out), the Γ point alone, Gaussian smearing of 0.01 eV and a dipole correction. Each gas is one molecule in a box, at the same cutoff. Structures were converged on r²SCAN+rVV10's own forces, to 0.03 eV/Å unless a doubt says otherwise, by our optimiser, in which a learned potential only chooses the next point. Each energy is then a single point with a search for lower electronic states, magnetic ones included. The values in HSE06-D3(BJ), rev-vdW-DF2, RPBE and ωB97M-V are such single points on r²SCAN+rVV10's structures, and not those methods' own minima or saddles. RPBE has no dispersion term, so can put a state that dispersion binds, as it does a large adsorbed molecule, far too high.", "search": "Paths were searched with the potential PET-MAD (PET-MAD-S 1.6, learned from r²SCAN without spin), with D3(BJ) added. From 1 choice of reacting atoms it relaxed 224 poses with the bonds half made, tried to climb from 32 of them to saddles, and drove the bonds from 20 other starts, and found 49 paths, repeats included. A second learned potential made 145 further searches for saddles and relaxed 200 poses of the adsorbed gas. The path that is given began as the second potential's proposal. 4 of the lowest paths were then tried in DFT. The record gives one that runs downhill from the gas if there is one, and otherwise the lowest, preferring those without side reactions. Each saddle has a negative curvature in DFT, and was followed down on both sides. A lower path, or another reaction altogether, may exist. Any barrier between the gas and the path's start wasn't searched for in DFT.", "clusters": "A value “on a cluster” is the slab's in ωB97M-V, plus the named method's less ωB97M-V's on C5H19CuNO3Si, which is cut from each structure around the reacting atoms, with H on its 4 cut bonds. A gas is its own cluster. Those runs are our DFT code's, all-electron and scalar-relativistic, with the functionals in x2c-TZVPPall with added diffuse functions, and with no counterpoise correction. CCSD(T) is on restricted Hartree–Fock orbitals, with a frozen core and frozen natural orbitals, in x2c-TZVPPall, and MP2 adds the step to x2c-QZVPPall with diffuse functions, without extrapolating. Whatever the cluster leaves out, such as most of a molecule's binding by dispersion, stays the hybrid's. As a test of the cut, the change from r²SCAN+rVV10 to ωB97M-V in the barrier differs by 0.03 eV between cluster and slab, or 2% of that value.", "zero_point_terms": "They are harmonic, from the vibrations of 19 atoms at and around the reacting bonds, with all the others held. Each is for r²SCAN+rVV10's own states, and needn't suit a method whose value is between others. None is given for a value whose free molecule isn't wholly among those atoms.", "warnings": "The optimiser's points go through the program's interface for dynamics, which can warn of a trajectory's energy whenever the search jumps to an unrelated structure. A real change of electronic state at a given structure shows against its single point, and is then listed as a doubt."}, "known_errors": ["This sort of step missed our check against measurements. Against 4 measured apparent activation energies, of silanes with silica's OH and of water with Al–CH₃, with zero-point terms added, r²SCAN+rVV10 was off by 0.27 eV on average (31% of their mean size), and too low in 2. On the same structures the error was 0.26 eV (30%) in HSE06-D3(BJ), 0.28 eV (33%) in rev-vdW-DF2, 0.48 eV (56%) in RPBE. Of 5 differences over 0.3 eV between those cases, r²SCAN+rVV10 had the right sign in 3, and was off by 0.45 eV (55%) on average. One reference was measured in supercritical CO₂, and one is our slope through two measured rates. No barrier of a metal precursor, or on a nitride, was checked. As a rough test of energies, one molecule's ligand exchanges in r²SCAN+rVV10 released this share of a whole cycle's measured heat, which includes the film's condensation: 72% for Al₂O₃.", "In 97 random steps of this kind, searched with one potential, a second search with twice the tries found a path more than 0.1 eV lower, or one with no barrier, in 16, where barriers averaged 0.9 eV. Three slower ones hadn't ended, and neither search can find a mechanism that wasn't among its routes.", "On our structures, mostly of non-metals, VASP's single points repeated 133 of r²SCAN+rVV10's barriers to 0.008 eV on average (1% of their mean size), and 159 reaction energies to 0.012 eV (1%). A finer k-mesh moved such values by under 0.01 eV on average (under 1%), and by 0.17 eV at most.", "Energies are electronic ones, extrapolated to no smearing, with no zero-point, thermal or entropy terms and no spin–orbit coupling. They hold for this slab and coverage, and the slab's size wasn't varied for this case."], "reacting_bonds": {"site_and_mechanism": "at the grafted Cu, with the molecule's hydrogen going straight to the dmap", "bonds_to_form": ["H133–O113", "Cu112–H132"], "bonds_to_break": ["H132–H133"], "bonds_free_to_break_or_stay": ["Cu112–O113", "Cu112–N117"]}, "outcome": "One saddle was found on the path. The path's largest rise is from the path's start to the products apart.", "values": [{"quantity": "barrier", "definition": "The energy of the saddle less that of the path's start.", "eV": {"r²SCAN+rVV10": 1.2, "CCSD(T) on a cluster": 1.38, "HSE06-D3(BJ)": 1.17, "rev-vdW-DF2": 1.14, "RPBE": 1.1, "ωB97M-V": 1.3}, "agreement": "The slab's 4 methods with dispersion span 0.16 eV, or 13% of r²SCAN+rVV10's value.", "zero_point_term_to_add_eV": {"r²SCAN+rVV10": 0.01}}, {"quantity": "saddle's energy from the gas", "definition": "The energy of the saddle less that of the reactants apart. It's negative where the saddle lies below the gas's level.", "eV": {"r²SCAN+rVV10": 1.14, "CCSD(T) on a cluster": 1.32, "HSE06-D3(BJ)": 1.1, "rev-vdW-DF2": 1.09, "RPBE": 1.14, "ωB97M-V": 1.24}, "agreement": "The slab's 4 methods with dispersion agree on the sign, and span 0.15 eV, or 13% of r²SCAN+rVV10's value. RPBE, without dispersion, has the same sign as r²SCAN+rVV10.", "zero_point_term_to_add_eV": {"r²SCAN+rVV10": 0.07}}, {"quantity": "reverse barrier", "definition": "The energy of the saddle less that of the path's end.", "eV": {"r²SCAN+rVV10": 0.75, "CCSD(T) on a cluster": null, "HSE06-D3(BJ)": 0.8, "rev-vdW-DF2": 0.74, "RPBE": 0.61, "ωB97M-V": 0.88}, "agreement": "The slab's 4 methods with dispersion span 0.14 eV, or 19% of r²SCAN+rVV10's value.", "zero_point_term_to_add_eV": {"r²SCAN+rVV10": -0.17}}, {"quantity": "largest rise", "definition": "Each method's own largest rise from one state to a later one, between the reactants and the products, among the states that it calculated. In r²SCAN+rVV10 it's from the path's start to the products apart.", "eV": {"r²SCAN+rVV10": 2.06, "CCSD(T) on a cluster": null, "HSE06-D3(BJ)": 1.91, "rev-vdW-DF2": 1.86, "RPBE": 1.14, "ωB97M-V": 1.96}, "agreement": "The slab's 4 methods with dispersion span 0.20 eV, or 10% of r²SCAN+rVV10's value."}, {"quantity": "adsorption energy", "definition": "The energy of the path's start less that of the reactants apart. It's negative where the gas binds, before it reacts. Only places near the reacting sites were searched.", "eV": {"r²SCAN+rVV10": -0.06, "CCSD(T) on a cluster": -0.06, "HSE06-D3(BJ)": -0.07, "rev-vdW-DF2": -0.05, "RPBE": 0.03, "ωB97M-V": -0.06}, "agreement": "The slab's 4 methods with dispersion agree on the sign, and span 0.02 eV.", "zero_point_term_to_add_eV": {"r²SCAN+rVV10": 0.06}}, {"quantity": "reaction energy", "definition": "The energy of the products apart less that of the reactants apart. It's negative where the step releases energy. The surface after was relaxed from this path's end, and may not be in its lowest form.", "eV": {"r²SCAN+rVV10": 2.01, "CCSD(T) on a cluster": null, "HSE06-D3(BJ)": 1.84, "rev-vdW-DF2": 1.81, "RPBE": 0.85, "ωB97M-V": 1.9}, "agreement": "The slab's 4 methods with dispersion agree on the sign, and span 0.20 eV, or 10% of r²SCAN+rVV10's value. RPBE, without dispersion, has the same sign as r²SCAN+rVV10."}, {"quantity": "reaction energy before anything leaves", "definition": "The energy of the path's end less that of the reactants apart.", "eV": {"r²SCAN+rVV10": 0.39, "CCSD(T) on a cluster": null, "HSE06-D3(BJ)": 0.3, "rev-vdW-DF2": 0.35, "RPBE": 0.53, "ωB97M-V": 0.36}, "agreement": "The slab's 4 methods with dispersion agree on the sign, and span 0.09 eV, or 23% of r²SCAN+rVV10's value. RPBE, without dispersion, has the same sign as r²SCAN+rVV10.", "zero_point_term_to_add_eV": {"r²SCAN+rVV10": 0.23}}, {"quantity": "desorption energy of what leaves", "definition": "The energy of the products apart less that of the path's end. It includes the surface's relaxation afterwards, and no barrier to it was searched for.", "eV": {"r²SCAN+rVV10": 1.61, "CCSD(T) on a cluster": null, "HSE06-D3(BJ)": 1.54, "rev-vdW-DF2": 1.46, "RPBE": 0.32, "ωB97M-V": 1.54}, "agreement": "The slab's 4 methods with dispersion agree on the sign, and span 0.15 eV, or 9% of r²SCAN+rVV10's value. RPBE, without dispersion, has the same sign as r²SCAN+rVV10."}], "rate_constants": {"about": "log₁₀ of rates in s⁻¹ over one saddle at one site, by harmonic transition-state theory. Each takes its method's energies, and r²SCAN+rVV10's quantum vibrations of the atoms that the zero-point terms cover, with those under 50 cm⁻¹ raised to that. The spread is that of the methods with dispersion. It isn't the whole error, since tunnelling, other paths, anharmonic motion and the other atoms' entropy are left out. None is given where a barrier is too low for the theory, or from a molecule that the method binds by under 3kT. They haven't been checked against measurements, and aren't rates of growth or etching.", "tables": [{"of": "From the gas over the saddle. It's for a free site and an ideal gas at 1 Torr, and holds while adsorbed molecules mostly desorb again. None is given where they would mostly fill the site. The products lie above this saddle, so the whole step can be far slower.", "rates": [{"celsius": 100, "log10_per_second": {"r²SCAN+rVV10": -11.5, "CCSD(T) on a cluster": -13.9, "HSE06-D3(BJ)": -11.0, "rev-vdW-DF2": -10.8, "RPBE": -11.4, "ωB97M-V": -12.8}, "spread_in_decades": 3.1}, {"celsius": 200, "log10_per_second": {"r²SCAN+rVV10": -8.2, "CCSD(T) on a cluster": -10.1, "HSE06-D3(BJ)": -7.8, "rev-vdW-DF2": -7.6, "RPBE": -8.1, "ωB97M-V": -9.2}, "spread_in_decades": 2.5}, {"celsius": 300, "log10_per_second": {"r²SCAN+rVV10": -6.0, "CCSD(T) on a cluster": -7.6, "HSE06-D3(BJ)": -5.7, "rev-vdW-DF2": -5.6, "RPBE": -6.0, "ωB97M-V": -6.9}, "spread_in_decades": 2.0}, {"celsius": 400, "log10_per_second": {"r²SCAN+rVV10": -4.5, "CCSD(T) on a cluster": -5.9, "HSE06-D3(BJ)": -4.3, "rev-vdW-DF2": -4.1, "RPBE": -4.5, "ωB97M-V": -5.2}, "spread_in_decades": 1.8}]}, {"of": "Backwards from the path's end over the saddle. The molecule can desorb instead, so this doesn't rank gases by how readily they react.", "rates": [{"celsius": 100, "log10_per_second": {"r²SCAN+rVV10": 5.0, "HSE06-D3(BJ)": 4.2, "rev-vdW-DF2": 5.1, "RPBE": 6.8, "ωB97M-V": 3.2}, "spread_in_decades": 1.9}, {"celsius": 200, "log10_per_second": {"r²SCAN+rVV10": 6.7, "HSE06-D3(BJ)": 6.1, "rev-vdW-DF2": 6.8, "RPBE": 8.2, "ωB97M-V": 5.3}, "spread_in_decades": 1.5}, {"celsius": 300, "log10_per_second": {"r²SCAN+rVV10": 7.9, "HSE06-D3(BJ)": 7.4, "rev-vdW-DF2": 7.9, "RPBE": 9.1, "ωB97M-V": 6.7}, "spread_in_decades": 1.2}, {"celsius": 400, "log10_per_second": {"r²SCAN+rVV10": 8.7, "HSE06-D3(BJ)": 8.3, "rev-vdW-DF2": 8.7, "RPBE": 9.7, "ωB97M-V": 7.7}, "spread_in_decades": 1.0}]}]}, "notes": ["The path was built on another form of the surface, to which the potential relaxed it. In DFT that lies 0.05 eV below the prepared one, whose place it takes as the reference.", "A separate search over sites and conformers found no product of this equation alone that lies more than 0.05 eV below this path's.", "CCSD(T) on a cluster gave no energy for the path's end and the surface after the step. Its largest single excitations are too strong for one reference to be trusted."], "states": {"about": "All of these are r²SCAN+rVV10's, unless a key names another method. An atom's number is its place in the cell, and a bonded neighbour is any atom within about 1.3 times the sum of the covalent radii, which at a saddle can be a mere contact. Energies count from the surface before the step, with any arriving gas far away. An imaginary wavenumber is from DFT's curvature along a direction that the optimiser's model gave, so its size is a lower limit. Stiff vibrations are the harmonic ones above 1300 cm⁻¹, of the atoms around the reacting bonds alone. Atoms' moments are Hirshfeld's. A slab's gap and edges are those of the whole thin slab at its k-points, surface states and underside included, so they aren't the material's own. Where a molecule has no bound empty level, its LUMO is a state of its box. The dipole is the whole cell's, and is positive where its positive end is on top.", "in_order": [{"state": "the surface before the step", "is": "a minimum", "lengths_Å": {"Cu112–O113": 1.87, "Cu112–N117": 2.04}, "bonded_neighbours_Å": {"Cu112": "O98 1.85, O113 1.87, O106 2.23, N117 2.04", "O113": "C114 1.42, Cu112 1.87", "N117": "C119 1.47, C118 1.47, C116 1.48, Cu112 2.04"}, "bader_charges_e": {"Cu112": 1.14, "O113": -1.16, "N117": -1.03}, "moments_muB": {"cell": 1.0, "Cu112": 0.63, "N117": 0.14}, "gap_eV": {"r²SCAN+rVV10": 1.87, "HSE06-D3(BJ)": 3.94}, "band_edges_from_the_vacuum_eV": {"r²SCAN+rVV10": {"highest_filled": -5.64, "lowest_empty": -3.77}, "HSE06-D3(BJ)": {"highest_filled": -6.75, "lowest_empty": -2.81}}, "dipole_e_Å": 0.78}, {"state": "the arriving gas", "is": "a molecule of H₂", "lengths_Å": {"H132–H133": 0.74}, "stiff_vibrations_per_cm": [4432], "bonded_neighbours_Å": {"H132": "H133 0.74", "H133": "H132 0.74"}, "bader_charges_e": {"H132": 0.0, "H133": 0.0}, "homo_lumo_gap_eV": {"r²SCAN+rVV10": 10.91, "HSE06-D3(BJ)": 11.49}}, {"state": "the path's start", "is": "a minimum", "energy_eV": -0.06, "lengths_Å": {"H133–O113": 2.55, "Cu112–H132": 3.94, "H132–H133": 0.74, "Cu112–O113": 1.87, "Cu112–N117": 2.04}, "bonded_neighbours_Å": {"Cu112": "O98 1.85, O113 1.87, N117 2.04", "O113": "C114 1.42, Cu112 1.87", "N117": "C119 1.47, C118 1.47, C116 1.48, Cu112 2.04", "H132": "H133 0.74", "H133": "H132 0.74"}, "bader_charges_e": {"Cu112": 1.15, "O113": -1.16, "N117": -1.03, "H132": -0.01, "H133": 0.0, "sum over the atoms from the gas": 0.0}, "moments_muB": {"cell": 1.0, "Cu112": 0.63, "N117": 0.14}, "gap_eV": {"r²SCAN+rVV10": 1.87, "HSE06-D3(BJ)": 3.94}, "dipole_e_Å": 0.77}, {"state": "the saddle", "is": "a saddle", "energy_eV": 1.14, "lengths_Å": {"H133–O113": 1.21, "Cu112–H132": 1.72, "H132–H133": 1.07, "Cu112–O113": 1.98, "Cu112–N117": 2.08}, "angles_deg": {"H132–H133–O113": 149, "Cu112–O113–H133": 63, "H133–H132–Cu112": 76, "O113–Cu112–H132": 73, "N117–Cu112–H132": 121}, "imaginary_wavenumber_per_cm": 1223, "bonded_neighbours_Å": {"Cu112": "H132 1.72, H133 1.78, O98 1.84, O113 1.98, N117 2.08", "O113": "H133 1.21, C114 1.44, Cu112 1.98", "N117": "C119 1.47, C118 1.47, C116 1.48, Cu112 2.08", "H132": "Cu112 1.72", "H133": "O113 1.21, Cu112 1.78"}, "bader_charges_e": {"Cu112": 1.03, "O113": -1.09, "N117": -1.05, "H132": -0.35, "H133": 0.42}, "moments_muB": {"cell": 1.0, "Cu112": 0.58, "O113": 0.14}, "gap_eV": {"r²SCAN+rVV10": 1.52, "HSE06-D3(BJ)": 3.48}, "dipole_e_Å": 0.81, "other_bonds_since_the_reactants": "O106–Cu112 parted"}, {"state": "the path's end", "is": "a minimum", "energy_eV": 0.39, "lengths_Å": {"H133–O113": 0.98, "Cu112–H132": 1.53, "H132–H133": 3.1, "Cu112–O113": 2.04, "Cu112–N117": 2.1}, "bonded_neighbours_Å": {"Cu112": "H132 1.53, O98 1.88, O113 2.04, N117 2.10", "O113": "H133 0.98, C114 1.45, Cu112 2.04", "N117": "C119 1.47, C118 1.47, C116 1.47, Cu112 2.10", "H132": "Cu112 1.53", "H133": "O113 0.98"}, "bader_charges_e": {"Cu112": 0.94, "O113": -1.17, "N117": -1.06, "H132": -0.34, "H133": 0.64}, "moments_muB": {"cell": 1.0, "Cu112": 0.62, "H132": 0.13}, "gap_eV": {"r²SCAN+rVV10": 1.7, "HSE06-D3(BJ)": 3.6}, "dipole_e_Å": 0.66, "other_bonds_since_the_reactants": "O106–Cu112 parted"}, {"state": "the surface after the step", "is": "a minimum", "lengths_Å": {"Cu112–H132": 1.5}, "stiff_vibrations_per_cm": [1849], "bonded_neighbours_Å": {"Cu112": "H132 1.50, O98 1.81, O106 2.01", "H132": "Cu112 1.50"}, "bader_charges_e": {"Cu112": 0.91, "H132": -0.29}, "moments_muB": {"cell": 1.0, "Cu112": 0.63, "H132": 0.15}, "gap_eV": {"r²SCAN+rVV10": 1.65, "HSE06-D3(BJ)": 3.47}, "band_edges_from_the_vacuum_eV": {"r²SCAN+rVV10": {"highest_filled": -6.86, "lowest_empty": -5.2}, "HSE06-D3(BJ)": {"highest_filled": -7.76, "lowest_empty": -4.29}}, "dipole_e_Å": 0.02}, {"state": "the leaving gas", "is": "a molecule of C₅H₁₃NO", "lengths_Å": {"H133–O113": 0.97}, "bonded_neighbours_Å": {"O113": "H133 0.97, C114 1.42", "N117": "C118 1.45, C119 1.45, C116 1.46", "H133": "O113 0.97"}, "bader_charges_e": {"O113": -1.14, "N117": -1.05, "H133": 0.57}, "homo_lumo_gap_eV": {"r²SCAN+rVV10": 5.38, "HSE06-D3(BJ)": 5.8}}]}, "structures": {"about": "Positions in Å of the reacting groups and the atoms that hold them, with the vacuum along +z. The slab is periodic in its plane, so two bonded atoms may be printed a cell apart. The minima and saddles are r²SCAN+rVV10's.", "the path's start": "O98 1.57 11.42 13.76; Cu112 0.33 12.45 14.66; O113 -0.92 13.53 15.54; C114 -1.62 12.89 16.59; C115 -3.02 13.44 16.74; C116 -1.64 11.40 16.31; N117 -0.30 10.94 15.89; C118 0.68 10.97 16.99; C119 -0.36 9.58 15.33; H120 -1.08 13.07 17.54; H121 -2.99 14.52 16.90; H122 -3.61 13.25 15.84; H123 -3.53 12.98 17.59; H124 -2.32 11.20 15.48; H125 -1.98 10.82 17.18; H126 0.36 10.29 17.79; H127 0.77 11.97 17.40; H128 1.64 10.64 16.61; H129 -1.07 9.55 14.51; H130 0.62 9.29 14.98; H131 -0.69 8.88 16.11; H132 1.21 15.11 17.43; H133 0.60 14.80 17.14", "the saddle": "O98 1.61 11.16 13.92; Cu112 0.28 11.71 15.05; O113 -1.27 12.73 15.75; C114 -2.04 11.91 16.66; C115 -3.45 12.44 16.71; C116 -2.00 10.47 16.15; N117 -0.62 10.03 15.88; C118 0.15 9.81 17.11; C119 -0.61 8.78 15.09; H120 -1.58 11.98 17.65; H121 -3.46 13.48 17.05; H122 -3.91 12.39 15.72; H123 -4.06 11.85 17.39; H124 -2.55 10.41 15.22; H125 -2.48 9.79 16.87; H126 -0.32 9.02 17.72; H127 0.20 10.73 17.70; H128 1.16 9.51 16.85; H129 -1.17 8.92 14.17; H130 0.42 8.52 14.85; H131 -1.05 7.96 15.67; H132 0.89 12.96 16.06; H133 -0.18 13.06 16.13", "the path's end": "O98 1.70 11.06 13.94; Cu112 0.56 11.81 15.24; O113 -1.24 12.56 15.82; C114 -2.18 11.62 16.39; C115 -3.60 11.93 15.95; C116 -1.76 10.22 15.96; N117 -0.29 10.05 15.99; C118 0.22 10.01 17.37; C119 0.07 8.82 15.29; H120 -2.09 11.73 17.48; H121 -3.89 12.93 16.27; H122 -3.69 11.86 14.87; H123 -4.29 11.20 16.39; H124 -2.08 10.06 14.93; H125 -2.25 9.47 16.59; H126 -0.23 9.17 17.93; H127 0.00 10.94 17.89; H128 1.30 9.87 17.35; H129 -0.33 8.85 14.28; H130 1.16 8.74 15.23; H131 -0.33 7.94 15.80; H132 1.40 13.07 15.48; H133 -1.68 13.15 15.17"}, "run_times": ["search for the lowest product with the learned potential PET-MAD and D3(BJ), 2 runs (133 to 151 atoms): 328 to 1,385 s each on 16 vCPUs (AMD EPYC, Intel Xeon).", "first guesses at the step's saddles with the learned potential PET-MAD and D3(BJ), 2 runs (133 to 151 atoms): 361 to 651 s each on 16 vCPUs (AMD EPYC, Intel Xeon).", "relaxations with a learned potential, and not DFT, 3 runs (113 to 133 atoms): 12 to 38 s each on one shared H100.", "checks of the proposed structures with the learned potential PET-MAD and D3(BJ), 3 runs (133 to 151 atoms): 190 to 322 s each on 8 vCPUs (AMD EPYC, Intel Xeon).", "r²SCAN+rVV10 relaxation in our DFT code, with the learned potential PET-MAD choosing the steps, 17 runs (112 to 133 atoms): 32 to 1,241 s each on 16 vCPUs (AMD EPYC, Intel Xeon).", "r²SCAN+rVV10 single point in our DFT code, with a search for lower electronic states, 20 runs (112 to 133 atoms): 43 to 336 s each on 16 vCPUs (AMD EPYC, Intel Xeon, Intel Xeon 6975P-C).", "r²SCAN+rVV10 relaxation of a molecule in our DFT code, with the learned potential PET-MAD choosing the steps (39 atoms): 295 s on 16 vCPUs (Intel Xeon).", "r²SCAN+rVV10 single point of a molecule in our DFT code, with a search for lower electronic states (39 atoms): 140 s on 16 vCPUs (Intel Xeon).", "search for the step's paths with the learned potential PET-MAD and D3(BJ) (133 atoms): 2,291 s on 16 vCPUs (Intel Xeon).", "searches for saddles and their ends with a learned potential, and not DFT, 3 runs (133 atoms): 15 to 166 s each on one shared H100.", "turning groups about their bonds, with no energies: 3 s on 4 vCPUs (AMD EPYC).", "r²SCAN+rVV10 relaxation of a molecule in our DFT code, with the learned potential PET-MAD choosing the steps, 3 runs (2 to 20 atoms): 12 to 142 s each on 8 vCPUs (AMD EPYC, Intel Xeon).", "r²SCAN+rVV10 single point of a molecule in our DFT code, with a search for lower electronic states, 3 runs (2 to 20 atoms): 14 to 46 s each on 8 vCPUs (AMD EPYC, AMD EPYC 9755).", "r²SCAN+rVV10 search for saddles and their ends in our DFT code, with the learned potential PET-MAD choosing the steps (133 atoms): 4,314 s on 16 vCPUs (Intel Xeon).", "rev-vdW-DF2 single point of a molecule in our DFT code, with a search for lower electronic states, 2 runs (2 to 20 atoms): 13 to 47 s each on 8 vCPUs (AMD EPYC, Intel Xeon).", "RPBE single point of a molecule in our DFT code, with a search for lower electronic states, 2 runs (2 to 20 atoms): 9 to 23 s each on 8 vCPUs (AMD EPYC, Intel Xeon).", "HSE06-D3(BJ) single point of a molecule in our DFT code, with a search for lower electronic states, 2 runs (2 to 20 atoms): 14 to 52 s each on 8 vCPUs (AMD EPYC, AMD EPYC 9755).", "ωB97M-V single point of a molecule in our DFT code, with a search for lower electronic states, 2 runs (2 to 20 atoms): 34 to 182 s each on 8 vCPUs (AMD EPYC, Intel Xeon).", "rev-vdW-DF2 single point in our DFT code, with a search for lower electronic states (131 atoms): 69 s on 16 vCPUs (AMD EPYC).", "RPBE single point in our DFT code, with a search for lower electronic states (131 atoms): 77 s on 16 vCPUs (AMD EPYC).", "HSE06-D3(BJ) single point in our DFT code, with a search for lower electronic states (131 atoms): 18 s on one H100.", "ωB97M-V single point in our DFT code, with a search for lower electronic states (131 atoms): 39 s on one H100.", "rev-vdW-DF2 single points on 4 structures in our DFT code, with a search for lower electronic states (133 atoms): 308 s on 16 vCPUs (AMD EPYC).", "RPBE single points on 4 structures in our DFT code, with a search for lower electronic states (133 atoms): 236 s on 16 vCPUs (Intel Xeon 6975P-C).", "HSE06-D3(BJ) single points on 4 structures in our DFT code, with a search for lower electronic states (133 atoms): 70 s on one H100.", "ωB97M-V single points on 4 structures in our DFT code, with a search for lower electronic states (133 atoms): 139 s on one H100.", "r²SCAN+rVV10 force constants by finite differences in our DFT code, 5 runs (113 to 133 atoms): 504 to 4,640 s each on 16 vCPUs (Intel Xeon, Intel Xeon 6975P-C).", "r²SCAN+rVV10 force constants by finite differences in our DFT code, 2 runs (2 to 20 atoms): 28 to 827 s each on 8 vCPUs (AMD EPYC, Intel Xeon).", "single points of a molecule or a capped cluster in HSE06-D3(BJ), ωB97M-V, r²SCAN+rVV10, in a triple-zeta basis, in our DFT code, 7 runs (2 to 30 atoms): 5 to 372 s each on 8 vCPUs (AMD EPYC, AMD EPYC 9755, Intel Xeon).", "CCSD(T) of a molecule or a capped cluster in a triple-zeta basis, with MP2 in a quadruple-zeta one, in our DFT code, 4 runs (28 to 30 atoms): 1,241 to 3,074 s each on 32 vCPUs (AMD EPYC 9755, Intel Xeon).", "CCSD(T) of a molecule or a capped cluster in a triple-zeta basis, with MP2 in a quadruple-zeta one, in our DFT code, 2 runs (2 to 10 atoms): 6 to 110 s each on 8 vCPUs (AMD EPYC).", "CCSD(T) of a molecule or a capped cluster in a triple-zeta basis, with MP2 in a quadruple-zeta one, in our DFT code (20 atoms): 80 s on 16 vCPUs (AMD EPYC 9755)."]}